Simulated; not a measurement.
{"formula": "HoAgSe2", "space_group": "I4_1md", "property": "large polarons", "method": {"name": "r²SCAN, by Fröhlich's model and Feynman's solution of it, from the band masses, the Born charges and the vibrations at Γ", "program": "our DFT code", "known_error": "In our tests on six simple semiconductors and halides, the electrons' coupling lay within 20% of the value that follows from measurements in five (listed by Devreese, arXiv:cond-mat/0004497) and was half of it in CuCl (whose measured phonon we took from memory), and holes, edges of d or f bands and compounds of Pb, Bi or Po weren't tested; none of those tests used our PAW files with 4f in the core."}, "notes": ["Spin–orbit coupling is left out. Where an edge is made of the levels of Se, other than s levels, it can change that carrier's mass severalfold, and the other values change with the mass.", "With 4f held in the core, the band edges are those of the other electrons, and the real crystal may have a 4f level between them.", "Masses are in electron masses, at the polar phonons' energy from each band edge, and α is the Fröhlich coupling. The model leaves out short-range forces, which can trap a carrier whatever its α.", "Here k is in the reciprocal vectors of the cell that is given.", "The remaining notes are on the crystal's structure and ground state.", "A real form can lie above another if it is made at high pressure or temperature. DFT can also misrank two forms, as r²SCAN puts rutile above anatase, and hcp Co above bcc.", "Ho is calculated as trivalent, with its 4f electrons held in the core, so their moment and levels are left out. Its PAW file is pslibrary's, regenerated with an added f projector that was set by agreement with VASP.", "r²SCAN puts Cu's and Ag's filled d levels too high, so such a compound's gap is typically 0.6 to 1.1 eV too narrow, and can close."], "caution": "Some of these results are doubtful; see the notes after them.", "structure": {"cell": {"a": 5.634, "c": 12.289}, "sites": [["Ag", "4a", 0, 0, 0], ["Ho", "4a", 0, 0, 0.4646], ["Se", "4a", 0, 0, 0.2311], ["Se", "4a", 0, 0, 0.6946]], "relaxed_in": "r²SCAN", "starting_structure": "a calculated one from the Materials Project"}, "values": {"electron_frohlich_coupling": null, "electron_polaron_binding_meV": null, "electron_polaron_mass_m_e": null, "hole_frohlich_coupling": null, "hole_polaron_binding_meV": null, "hole_polaron_mass_m_e": null, "mean_longitudinal_polar_phonon_meV": null}, "ground_state": {"method": "r²SCAN", "program": "our DFT code", "energy_above_hull_meV_per_atom": 35, "magnetic_order_without_4f_moments": "none"}, "notes_on_the_results": {"notes": ["A vibration at Γ is too near zero to tell whether the crystal would distort. It lies at 19i cm⁻¹, and its kinetic energy is 79% Ag and 14% Se.", "ε∞ is 7.92. What follows is for the undistorted crystal, and leaves out any vibration that stays imaginary with the long wave's own field. By the others, 1/ε∞ − 1/ε₀, as a mean over directions, is 0.0809. The longitudinal polar modes that screen most lie between 12 and 27 meV. Of all this, only ε∞ counts as a value.", "Electrons, at Γ: the conductivity mass is 0.21, and α uses ⟨√m⟩² = 0.22. Summed over the polar modes, α is 1.08, and with a mean phonon of 19 meV the length √(ħ/2mω) is 30.3 Å. The polaron is bound by 20.7 meV, and its mass is 0.26. None of these numbers for the electrons counts as a value, since the crystal may distort.", "Holes, at the zone-boundary point k = (0.5, 0.5, 0): the conductivity mass is 0.47, and α uses ⟨√m⟩² = 0.53, over 2 bands. Summed over the polar modes, α is 1.66, and with a mean phonon of 19 meV the length √(ħ/2mω) is 19.5 Å. The polaron is bound by 32.3 meV, and its mass is 0.67. With the band's anisotropy, the coupling is taken to add to the polaron's mass as α = 1.95 would in a round band. The bands' mixing, which is left out, would make the polaron heavier. By direction and band, the masses run from about 0.24 to 2.1 or more, so one mass stands for them only roughly. None of these numbers for the holes counts as a value, since the crystal may distort.", "With so narrow a calculated gap, ε∞ and a light band's mass can be far off, and the polarons' values with them.", "The remaining notes are on the crystal's structure and ground state.", "The crystal lies 35 meV per atom above another structure of this formula, one built by analogy with a form of HoAgTe₂, in space group P-42_1m."]}, "run_times": {"this_property": ["Our DFT code, r²SCAN DFPT Γ-point phonons, permittivity and Born charges with their ground state (8 atoms, 75 k-points): 17 min on 4 vCPUs (Intel Xeon 6975P-C).", "Our DFT code, r²SCAN DFPT Γ-point phonons with their ground state (8 atoms, 288 k-points): 55 s on one H100 GPU.", "Our DFT code, r²SCAN single point with band energies, 2 runs (8 atoms, 75 k-points): 23 s (bands at 42 k-points) and 25 s (bands at 49 k-points) on 4 vCPUs (Intel Xeon).", "Together these used 70 vCPU-minutes and 55 s of an H100."]}}